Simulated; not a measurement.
{"formula": "Ca2Au7Ge2", "space_group": "C2/m", "property": "plasma frequency and Fermi velocity", "method": {"name": "r²SCAN", "program": "The DFT code and BoltzTraP2 26.3.1", "known_error": "In our tests on 28 metals, its plasma frequencies missed the measured ones by 13% in the median and were mostly too high, most of all in the magnets Fe and FeSn, at 1.7 and 2.6 times the measured."}, "notes": ["BoltzTraP2 interpolated the bands from 1882 irreducible k-points. The sums over the Fermi surface are at 300 K, without spin–orbit coupling. The plasma frequency is Drude's, unscreened. All electrons are taken to have one mean free path λ, which isn't calculated. Correlations that make electrons heavier are left out."], "structure": {"cell": {"a": 10.455, "b": 9.16, "c": 5.38, "beta": 117.83}, "sites": [["Ca", "4g", 0, 0.237, 0], ["Au", "2c", 0, 0, 0.5], ["Au", "4i", 0.2992, 0, -0.0101], ["Au", "8j", 0.1581, 0.2659, 0.6453], ["Ge", "4i", 0.2481, 0, 0.4746]], "relaxed_in": "r²SCAN", "starting_structure": "a calculated one from the Alexandria database"}, "values": {"plasma_frequency_eV": 4.46, "rms_fermi_velocity_1e5_m_per_s": 6.7, "resistivity_times_mean_free_path_1e-16_ohm_m2": 17.4, "lowest_plasma_frequency_eV": 3.39, "highest_plasma_frequency_eV": 5.23, "resistivity_times_mean_free_path_along_best_axis_1e-16_ohm_m2": 13.2, "resistivity_times_mean_free_path_along_worst_axis_1e-16_ohm_m2": 28.2}, "ground_state": {"method": "r²SCAN", "program": "dft", "energy_above_hull_meV_per_atom": 93, "magnetic_order": "none"}, "notes_on_the_results": {"notes": ["The plasma frequency is 5.23 eV along b, 4.55 at 19° from c and 3.39 at 19° from the normal to the bc plane, with a root mean square of 4.46. On their own k-mesh, these sums have 0.35 states per eV and atom at the Fermi level.", "The resistivity times λ is 13.2 × 10⁻¹⁶ Ω m² along b, 16.3 at 16° from c and 28.2 at 16° from the normal to the bc plane, with a harmonic mean of 17.4."]}, "run_times": {"this_property": ["r²SCAN single point with band energies, 8 runs (11 atoms, 245 k-points): from 7 s (bands at 110 k-points) to 75 s (bands at 320 k-points) on 16 vCPUs, summing to 6.6 min.", "BoltzTraP2, band interpolation and Boltzmann transport, 4 runs (11 atoms, 5 bands): from 5 s (110 irreducible k-points) to 18 s (1,882 irreducible k-points) on 4 vCPUs (AMD EPYC), summing to 35 s.", "Together these used 1.8 vCPU-hours."]}}